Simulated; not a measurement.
{"formula": "AcMnO4", "space_group": "I4_1/amd", "property": "refractive index and optical absorption", "method": {"name": "r²SCAN+U by independent particles, moved to HSE06's gap, without excitons, local fields, phonons or spin–orbit coupling", "program": "dft", "known_error": "We have no test on magnets, and in our tests on 54 other crystals with direct gaps over 1.2 eV, it missed the refractive index measured below the gap by 3% on average."}, "notes": ["In a magnet one shift for all transitions is crude, and those within an ion's own shell, which colour many such crystals, are missing.", "The onsets share the error of HSE06's gap. In our tests on 44 magnetic insulators of 3d metals, HSE06 missed the measured gap, mostly an edge of absorption, by 0.7 eV on average, and was usually too wide.", "Coordinates of k are in the reciprocal axes of the conventional cell.", "The remaining notes are on the crystal's structure and ground state.", "In our tests on oxides, the gap in r²SCAN with a U missed measured ones by 0.5 eV on average, and was about as often too wide as too narrow.", "r²SCAN+U can choose the wrong magnetic order, or give one to a crystal that really has none."], "values": {"refractive_index_at_long_wavelengths": 2.02, "electronic_permittivity": 4.09, "refractive_index_at_589_nm": 2.1, "refractive_index_at_589_nm_by_polarisation": {"across c": 2.03, "along c": 2.24}, "birefringence_at_long_wavelengths": 0.166, "birefringence_at_589_nm": 0.21, "abbe_number": 15, "onset_of_direct_absorption_at_1_per_μm_eV": 3.13, "onset_above_band_gap_eV": 0.1, "onset_of_direct_absorption_at_10_per_μm_eV": 3.13, "direct_absorption_at_589_nm_per_μm": 0, "efficiency_of_an_ideal_solar_cell_0.5_μm_thick_by_direct_absorption_percent": 3.0}, "structure": {"origin_choice": 2, "cell": {"a": 7.6, "c": 6.658}, "sites": [["Mn", "4a", 0, 0.75, 0.125], ["Ac", "4b", 0, 0.25, 0.375], ["O", "16h", 0, 0.0775, 0.7141]], "relaxed_in": "r²SCAN+U (U = 1.7 eV on Mn)", "starting_structure": "a calculated one from the Alexandria database"}, "ground_state": {"method": "r²SCAN+U", "program": "dft", "energy_above_hull_meV_per_atom": 78, "magnetic_order": "antiferromagnetic"}, "notes_on_the_results": {"notes": ["Every transition is moved up by 1.37 eV, which makes the least direct gap 3.13 eV, as in HSE06. The band gap in HSE06 is 3.03 eV, and without phonons nothing is absorbed between the two.", "The transition across r²SCAN+U's least direct gap, at a point near k = (0.23, 0.23, 0.51), is weak: its Kane energy 2|p|²/m is 0.20 eV, as a mean over polarisations (0.02 across c and 0.57 along c). No transition at that point up to 3.0 eV higher has a mean Kane energy of 1 eV. But absorption is strong just above that gap, so the transition across the least direct gap doesn't describe the edge.", "Up to 10 eV, the mean ε₂, smoothed by 0.1 eV, has peaks of 1.1 at 4.2 eV, 4.9 at 6.3 eV, 5.8 at 7.0 eV and 4.3 at 8.4 eV.", "Sunlight (AM1.5G) offers 1.7 mA/cm² above the band gap of 3.03 eV, of which a film 500 nm thick on a mirror, with no reflection at its front, absorbs 1.2 by direct transitions. With only the radiative loss of a perfect absorber with that gap, a film's efficiency would be 3.0%."]}, "run_times": {"this_property": ["HSE06 single point with band energies (12 atoms, 32 k-points, bands at 2 k-points, spin-polarised): 37 s on 16 vCPUs (Intel Xeon).", "r²SCAN+U single point with independent-particle optics, 2 runs (12 atoms, 192 k-points, spin-polarised): 1.8 min (1 k-point for the optics, 53 empty bands) and 22 min (74 empty bands, k·p interpolation between the k-points) on 4 vCPUs (Intel Xeon).", "Together these used 1.7 vCPU-hours."]}}